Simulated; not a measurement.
{"formula": "La2In3Bi3", "space_group": "Pmmm", "property": "orbital make-up of the electronic states", "method": {"name": "r²SCAN+rVV10, with Löwdin's projections of the states", "program": "our DFT code", "known_error": "In our tests on 61 crystals, our DFT code and VASP agreed within 0.05 eV on a centre and 1 point on a share nine times in ten, but another choice of orbitals often changes a share by 10 to 60% of itself, and typically moves a centre by 0.1 eV, or by 0.3 for an early metal's d and 0.7 for a metal's p."}, "notes": ["Our DFT code projects the states on free atoms' orbitals, made orthogonal by Löwdin's method, and our own script averages over energy, so counts and shares are approximate.", "A shell's centre is the mean energy of the middle 80% of its filled states, over all its element's atoms, and its marks are the means around their 10% and 90% points. Its count includes its share of the bonds, so a formally empty shell has one too.", "Energies are from the Fermi level, and states are counted down to −12 eV, or −17 for La 5d, In 5s, In 5p, Bi 6s and Bi 6p. A shell may have gaps between its marks, so its centre is a mean and needn't be a level. Weight in a distant band can pull a mark far out, and the centre too.", "Densities of states are of both spins, and are converged to about 5%, except beside narrow peaks and in dips. Those at the Fermi level are averaged over about 0.1 eV, so beside a steep edge they take in its tail.", "The rest of the states lies in shells that aren't named, such as most elements' outer s, or in no orbital, as between the atoms. Most metals' empty p shells aren't projected on, so their neighbours' counts and shares take in part of that weight.", "The d shell of La is wide enough to take in part of the neighbours' states, so its weight in the filled states and at the Fermi level can be too high.", "The f shell of La is empty in the free atom, so its count is mixed in from other states, and its weight in the filled states and at the Fermi level depends much on the projection.", "These states are calculated without spin–orbit coupling, which would split Bi 6p and In 5p."], "values": {"filled_shells": {"La 5d": {"electrons_per_atom": 2.3, "centre_eV": -2.66, "lower_mark_eV": null, "upper_mark_eV": -0.6}, "La 4f": {"electrons_per_atom": 0.2, "centre_eV": -1.22, "lower_mark_eV": -3.8, "upper_mark_eV": -0.2}, "In 5s": {"electrons_per_atom": 1.3, "centre_eV": -5.11, "lower_mark_eV": -7.0, "upper_mark_eV": -1.3}, "In 5p": {"electrons_per_atom": 1.7, "centre_eV": null, "lower_mark_eV": null, "upper_mark_eV": -0.6}, "Bi 6s": {"electrons_per_atom": 1.7, "centre_eV": -11.03, "lower_mark_eV": -12.0, "upper_mark_eV": -6.4}, "Bi 6p": {"electrons_per_atom": 3.1, "centre_eV": -2.78, "lower_mark_eV": -5.6, "upper_mark_eV": -0.8}}, "states_at_the_fermi_level_per_eV_per_atom": 0.45, "mean_states_per_eV_per_atom_in_ranges_from_the_fermi_level": {"−1.5 to 0 eV": 0.48, "−0.3 to 0 eV": 0.42, "0 to 0.3 eV": 0.53, "0 to 1.5 eV": 0.64}, "shares_at_the_fermi_level_percent": {"Bi 6p": 29, "In 5p": 26, "La 5d": 24, "La 4f": 9, "In 5s": 5, "Bi 6s": 3, "the rest": 4}, "states_at_the_fermi_level_per_eV_per_atom_of_its_element": {"La 5d": 0.43, "La 4f": 0.16, "In 5s": 0.062, "In 5p": 0.3, "Bi 6s": 0.04, "Bi 6p": 0.35}}, "structure": {"cell": {"a": 4.865, "b": 4.966, "c": 9.564}, "sites": [["La", "2q", 0, 0, 0.2538], ["In", "1e", 0, 0.5, 0], ["In", "2t", 0.5, 0.5, 0.234], ["Bi", "1b", 0.5, 0, 0], ["Bi", "1d", 0.5, 0, 0.5], ["Bi", "1g", 0, 0.5, 0.5]], "relaxed_in": "r²SCAN+rVV10", "starting_structure": "a calculated one from the Alexandria database"}, "ground_state": {"method": "r²SCAN+rVV10", "program": "our DFT code", "energy_above_hull_meV_per_atom": 24, "magnetic_order": "none"}, "notes_on_the_results": {"notes": ["Part of In 5p lies far down, among the s bands, which pull its lower mark down to −8.7 eV, and can pull its centre too, which comes out at −2.86 eV, so neither is given as a value.", "Part of La 5d lies far down, among the s bands, which pull its lower mark down to −7.9 eV, so that isn't given as a value.", "Within 1.5 eV of the Fermi level the density of states, per eV and atom and averaged over about 0.1 eV, is highest (0.79) at the upper end of that range. Within 1.5 eV of the Fermi level it is lowest (0.39) at −0.05 eV."]}, "run_times": {"this_property": ["Our DFT code, r²SCAN+rVV10 single point with density of states (8 atoms, 196 k-points, 1,274-point k-mesh for the density of states): 27 s on 16 vCPUs (AMD EPYC)."]}}